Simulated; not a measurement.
{"formula": "Cs2PoS2", "space_group": "Cmc2_1", "property": "electric field gradients and quadrupole couplings", "method": {"name": "r²SCAN+rVV10", "program": "dft", "known_error": "In our tests on 74 crystals, 83 quadrupole couplings of various elements lay typically 10% from the measured ones, and within 25% four times in five, though small ones can be far off."}, "notes": ["The gradients are for atoms at rest. Vzz is the tensor's principal value of largest size. A coupling is the size of eQVzz/h, for the isotope's tabulated quadrupole moment Q (Stone, IAEA, INDC(NDS)-0833, 2021). A site's number counts its element's sites in the structure's order.", "Spin–orbit coupling is left out, which can move the gradients at and beside Po. In our tests it moved some heavy elements' by next to nothing, and Bi's in Bi₂Se₃ by over half.", "We haven't compared a gradient at Po with measurement, so the known error doesn't cover it.", "The remaining notes are on the crystal's structure and ground state.", "Nearly all the compounds of Po from which the hull is built are copies of like elements' compounds, so a missing competing phase is likelier than usual.", "Without spin–orbit coupling, the gap in r²SCAN+rVV10 of a compound of Pb, Bi or Po can be far wider than the real one, as it is in PbTe and Bi₂Te₃.", "With spin–orbit coupling a gap in r²SCAN+rVV10 is usually too narrow, so it needn't be nearer the real one than the gap without."], "structure": {"cell": {"a": 7.678, "b": 11.51, "c": 7.977}, "sites": [["Cs", "4a", 0, 0.0711, 0], ["Cs", "4a", 0, 0.4039, 0.1844], ["Po", "4a", 0, 0.2717, 0.6331], ["S", "8b", 0.2469, 0.3301, 0.8316]], "relaxed_in": "r²SCAN+rVV10", "starting_structure": "a guess, made by putting other elements into another crystal's structure, with its cell estimated from like compounds, by learned potentials and a fit to DFT's volumes"}, "values": {"sites": {"Cs1": {"Vzz_1e21_V_per_m2": -4.87, "asymmetry": 0.05, "isotope": "133Cs", "quadrupole_coupling_size_MHz": 0.404, "highest_NQR_line_MHz": 0.086}, "Cs2": {"Vzz_1e21_V_per_m2": 4.85, "asymmetry": 0.33, "isotope": "133Cs", "quadrupole_coupling_size_MHz": 0.402, "highest_NQR_line_MHz": 0.085}, "Po": {"Vzz_1e21_V_per_m2": -229, "asymmetry": 0.13}, "S": {"Vzz_1e21_V_per_m2": 18.8, "asymmetry": 0.12, "Vzz_axis": "towards a neighbouring Po", "isotope": "33S", "quadrupole_coupling_size_MHz": 31.6, "highest_NQR_line_MHz": 15.8}}}, "ground_state": {"method": "r²SCAN+rVV10", "program": "dft", "energy_above_hull_meV_per_atom": 0, "magnetic_order": "none"}, "notes_on_the_results": {"notes": ["Among the atoms of S, Vzz lies along 4 different directions.", "By Löwdin's projections, S's p orbital along the axis of Vzz holds 1.24 electrons, and the two across it 1.70 each on average. These counts move charge from anions to cations, so they compare only between sites with like neighbours, and to about 0.03 electron. In our tests such counts followed large changes of a gradient, but not always those of about 10%."]}, "run_times": {"this_property": ["r²SCAN+rVV10 single point with electric field gradients (10 atoms, 128 k-points): 77 s on 4 vCPUs (Intel Xeon).", "r²SCAN+rVV10 single point (10 atoms, 128 k-points): 79 s on 4 vCPUs (Intel Xeon).", "Together these used 10 vCPU-minutes."]}}